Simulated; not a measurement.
{"material": "R-3m PdCoO₂(01-15) on P6₃/mmc Tc(0001)", "family": "joints between two conductors", "design": {"substrate": "Tc", "film": "PdCoO2", "fit": 1}, "method": "One abrupt interface between two stoichiometric slabs in vacuum, at 0 K, with the film strained to the substrate. Indices are on the axes of each space group's standard setting. Each crystal was relaxed beforehand in r²SCAN+rVV10 in VASP. The learned potential PET-MAD ranked its faces and endings, and with D3 chose the arrangement, and but for magnetic metals and some other magnets set the film's thinning and inner displacements and each slab's far face, which DFT holds as they are. r²SCAN+rVV10 in our DFT code (PAW, 480 eV, dipole correction) relaxed up to 6 Å on each side of the interface, and the same atoms of each slab alone, for up to three pairs of endings. The values are those of the pair with the highest work of separation less the cost of its two cuts, which is the potential's less what the bare slabs gain in DFT.", "check_against_measurements": {"summary": "The works were compared with published values for 30 pairs. The 6 pairs of solid elements, whose values rest on estimated surface energies, were 0.27 J/m² off (root mean square), but the 24 of a metal on a carbide, nitride or boride, mostly measured as liquid drops and then raised by 28% (the median by which the solid metals' calculated surface energies exceed their liquids' measured surface tensions), were 1.3 J/m² too high on average, and their differences hardly beat predicting none (1.15 against 1.26 J/m²). The work functions of 41 faces, nearly all of elements, were 0.31 eV off, and 0.11 eV too low on average. Works between other compounds, and the distance, are unchecked. About a fifth of the library was added after this comparison: most of its magnets, ordered alloys and semimetals, every crystal of over 24 atoms, and those with Pr, Nd or a noble gas.", "properties": {"work of separation": {"bar": "missed, with an error in a change of 1.18 J/m², against a bar of 0.45 and 1.44 for predicting no change", "least_change_taken_as_resolved": "1.45 J/m²"}, "contact potential": {"bar": "missed, with an error in a change of 0.41 eV, against a bar of 0.30 and 0.82 for predicting no change", "least_change_taken_as_resolved": "0.45 eV"}}}, "warnings": ["Nothing tests how far the two crystals would react in time, or whether this interface could be grown. Other faces, endings or oxygen contents can give very different values."], "substrate": {"formula": "Tc", "space_group": "P6_3/mmc", "lattice_lengths_A": [2.733, 2.733, 4.377], "face": "(0001)", "cells_in_the_ending": 1, "outer_planes_before_relaxing": "Tc, Tc at 2.2 Å", "bare_work_function_eV": 4.79}, "film": {"formula": "PdCoO2", "space_group": "R-3m", "lattice_lengths_A": [2.817, 2.817, 17.74], "face": "(01-15)", "cells_in_the_ending": 1, "outer_planes_before_relaxing": "Pd, CoO₂ at 1.0 Å, Pd at 2.0 Å, CoO₂ at 3.0 Å", "on_the_relaxed_bare_face": "each element's outermost atom lies at a depth of 0.0 Å for Pd, 0.7 Å for O and 0.9 Å for Co", "note": "The lattice lengths are the unstrained crystal's, and the bare levels the strained film's.", "bare_work_function_eV": 4.24}, "fit": "1 cell of PdCoO₂(01-15) on 3 of Tc(0001), with [2-1-10] along [11-20], in 19.4 Å² and 42 atoms; the film is strained by −1.1% and −3.0% in the plane and +1.7% along its normal", "values": {"work_of_separation_J_per_m2": 3.25, "shortest_distance_across_A": 2.22, "contact_potential_eV": -0.55}, "standard_errors": {}, "definitions": {"work_of_separation_J_per_m2": "The energy to part the interface into two relaxed slabs, with the film still strained.", "shortest_distance_across_A": "The shortest distance between an atom of the substrate and one of the film.", "contact_potential_eV": "The film's work function less the substrate's, on the bare faces that join."}, "search": ["the learned potential PET-MAD, with D3's dispersion, relaxed 32 placings of 2 pairs of endings, and has a work of separation of 3.79 J/m² for this one", "Tc ends, before relaxing and in one cell of its face, in Tc, Tc at 2.2 Å", "PdCoO₂ ends, before relaxing and in one cell of its face, in Pd, CoO₂ at 1.0 Å, Pd at 2.0 Å, CoO₂ at 3.0 Å"], "other_endings": ["in the same DFT with PdCoO₂ ending in CoO₂, Pd at 1.1 Å, CoO₂ at 2.1 Å, which ranks 0.18 J/m² behind: contact potential +0.93 eV and work of separation 3.07 J/m², with a bare work function of 5.72 eV for PdCoO₂ and O–Tc nearest across (its joined cell's furthest atom, of Tc, moved 0.12 Å)"], "bonding": "shortest distance across 2.22 Å (O–Tc, the film's atom first); contacts within 1.17 times their covalent radii and 0.7 Å of both atoms' shortest: O–Tc 10.3 per nm² at 2.22–2.24 Å, Pd–Tc 20.6 per nm² at 2.54–2.84 Å, Co–Tc 15.5 per nm² at 2.60–2.87 Å", "structure": {"cell_A": [[2.733, 0.0, 0.0], [-1.367, 7.101, 0.0], [0.0, 0.0, 38.4]], "symbols": "Tc Tc Tc Tc Tc Tc Tc Tc Tc Tc Tc Tc Tc Tc Tc Tc Tc Tc O Co O Pd O Co O Pd O Co O Pd O Co O Pd O Co O Pd O Co O Pd", "substrate_atoms": 18, "positions_from_the_learned_potential_A": [[0.01, 1.58, 7.3], [1.37, 0.8, 9.39], [0.0, 1.58, 11.6], [1.37, 0.83, 13.76], [-0.0, 1.58, 16.22], [1.36, 0.68, 18.22], [1.37, 3.95, 7.3], [0.01, 3.16, 9.39], [1.37, 3.94, 11.6], [-0.0, 3.14, 13.75], [1.36, 3.82, 15.93], [0.0, 3.13, 18.56], [0.01, 6.32, 7.3], [1.37, 5.53, 9.39], [0.0, 6.31, 11.6], [1.37, 5.5, 13.77], [-0.0, 6.39, 15.86], [1.36, 5.4, 17.79], [1.37, 0.48, 31.1], [0.0, 1.67, 30.86], [1.37, 2.93, 30.8], [0.0, 6.04, 29.9], [0.01, 1.86, 29.04], [1.37, 3.11, 28.93], [0.01, 4.38, 28.77], [0.01, 0.25, 27.87], [1.37, 3.22, 27.02], [0.01, 4.48, 26.87], [1.37, 5.75, 26.71], [1.37, 1.62, 25.85], [0.01, 4.6, 24.98], [1.37, 5.86, 24.82], [1.37, 0.03, 24.65], [0.01, 2.98, 23.82], [1.37, 5.98, 22.93], [1.37, 0.17, 22.76], [0.0, 1.44, 22.58], [1.37, 4.29, 21.81], [1.37, 0.31, 20.87], [0.0, 1.51, 20.56], [1.37, 2.86, 20.27], [0.0, 5.56, 19.95]], "relaxed_positions_A": [[0.01, 1.58, 7.3], [1.37, 0.8, 9.39], [0.0, 1.58, 11.6], [1.38, 0.83, 13.74], [0.0, 1.59, 16.18], [1.36, 0.7, 18.17], [1.37, 3.95, 7.3], [0.01, 3.16, 9.39], [1.37, 3.94, 11.6], [0.01, 3.18, 13.74], [1.36, 3.83, 15.9], [0.0, 3.14, 18.55], [0.01, 6.32, 7.3], [1.37, 5.53, 9.39], [0.0, 6.31, 11.6], [1.38, 5.53, 13.75], [-0.0, 6.4, 15.89], [1.38, 5.34, 17.79], [1.38, 0.51, 31.11], [0.01, 1.7, 30.87], [1.38, 2.96, 30.81], [0.01, 6.08, 29.91], [0.02, 1.89, 29.05], [1.38, 3.15, 28.94], [0.02, 4.42, 28.78], [0.02, 0.28, 27.89], [1.38, 3.26, 27.03], [0.02, 4.52, 26.89], [1.38, 5.78, 26.72], [1.38, 1.66, 25.86], [0.02, 4.63, 24.99], [1.39, 5.9, 24.83], [1.39, 0.06, 24.67], [0.02, 3.01, 23.83], [1.39, 5.99, 22.94], [1.39, 0.19, 22.78], [0.02, 1.46, 22.61], [1.39, 4.3, 21.8], [1.39, 0.28, 20.9], [0.02, 1.49, 20.56], [1.39, 2.83, 20.29], [0.02, 5.56, 19.92]], "largest_force_eV_per_A": 0.007}, "run_times": ["structure search with the learned potential PET-MAD and D3 (42 atoms): 130 s on 16 vCPUs (AMD EPYC).", "r²SCAN+rVV10 relaxation of a slab in our DFT code, 5 runs (18 to 42 atoms): 39 to 212 s each on 16 vCPUs (Intel Xeon).", "r²SCAN+rVV10 single point of a slab in our DFT code, 5 runs (18 to 42 atoms): 46 to 235 s each on 16 vCPUs (Intel Xeon)."]}